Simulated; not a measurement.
{"material": "amorphous As₃₆Ga₁₉Se₄₅", "family": "infrared chalcogenide glasses", "design": {"base": "Se", "second": "As", "second_percent": 36, "third": "Ga", "third_percent": 19, "fourth": null, "fourth_percent": 0}, "nominal_atomic_percent": {"As": 36.0, "Ga": 19.0, "Se": 45.0}, "method": "One cell of this glass, which learned potentials quenched from the melt and DFT then relaxed. One cell's values scatter about the glass's. The melts were cooled under a load, which was chosen to bring six trial glasses near their measured densities. So fast a quench leaves more disorder than a real glass has, and the composition may really crystallise or unmix. VASP then calculated the cells in r²SCAN+rVV10 at one k-point, without spin. A learned potential proposes how the ions follow a strain or a field, and directions in which it slides are pinned. That can leave one cell's modulus a fifth too high. The moduli are Voigt's averages, an upper bound. Neighbours are counted within 0.4 Å of the sum of their covalent radii but not across four-membered rings, and their means are over the atoms. The mean bond length averages each kind of bond's median. The formation energy is from the elements' crystals and molecules, with no correction. The electrons' responses are plain r²SCAN's. The spectrum is of independent electrons on a finer mesh, with the empty bands raised by HSE06's shift. Tauc's line is fitted where α is 100,000 to 400,000 per cm. The index is at 1550 nm, from that spectrum alone. The index leaves out the defects' absorption, below the Tauc gap or under 0.25 eV in r²SCAN. A nearly gapless cell's index can be a fifth from the others'.", "check_against_measurements": {"summary": "Against measurements on chalcogenide films and glasses, this method's mean error, and its root-mean-square error in a change, were: density 3% low and 4% (32 cases, and 1 with no value); Young's modulus 14% low and 20% (32 cases); index 7% high and 11% (18 cases); dielectric constant κ 4% high and 24% (8 cases, and 2 with no value); Tauc gap 22% low and 29% (27 cases). Over amorphous materials of all sorts, they were 1% high and 2% for 50 bond lengths, and 1% high and 13% for 53 coordination numbers. Between like materials the Tauc gap did no better than predicting no change. There were too few cases to judge dielectric constant κ. No formation energy or thermal conductivity was compared.", "properties": {"density": {"bar": "met", "least_change_taken_as_resolved": "10%"}, "Young's modulus": {"bar": "missed, with an error in a change of 20%, against a bar of 13% and 44% for predicting no change", "least_change_taken_as_resolved": "22%"}, "refractive index": {"bar": "missed, with an error in a change of 11%, against a bar of 3.5% and 22% for predicting no change", "least_change_taken_as_resolved": "13%"}, "mean bond length": {"bar": "missed, with an error in a change of 2.7% among films, against a bar of 2% and 22% for predicting no change", "least_change_taken_as_resolved": "4%"}, "mean coordination number": {"bar": "missed, with an error in a change of 13% (15% among films), against a bar of 10% and 69% for predicting no change", "least_change_taken_as_resolved": "17%"}}, "failed": {"Tauc gap, between like materials": "an error in a change of 29%, against a bar of 9% and 24% for predicting no change"}}, "atoms_in_the_cell": {"As": 35, "Ga": 19, "Se": 44}, "density_g_per_cm3": 4.698, "youngs_modulus_gpa": 28.121, "mean_coordination": 2.939, "mean_bond_length_angstrom": 2.454, "formation_energy_ev_per_atom": -0.272, "static_dielectric_constant": 12.977, "refractive_index": 2.945, "tauc_gap_ev": 1.359, "bulk_modulus_gpa": 21.8, "shear_modulus_gpa": 10.942, "electronic_dielectric_constant": 8.171, "hse06_gap_between_levels_at_gamma_ev": 1.723, "failures": [], "structure_from_the_learned_potential": {"cubic_cell_side_angstrom": 13.708, "positions_angstrom": {"As": [[5.518, 7.963, 7.276], [5.024, 8.506, 13.282], [5.613, 10.885, 0.075], [5.723, 7.137, 4.928], [8.65, 8.256, 8.378], [3.15, 13.282, 1.688], [10.097, 0.074, 6.898], [5.397, 7.98, 2.026], [11.473, 1.1, 10.747], [0.763, 1.725, 4.48], [8.412, 9.287, 1.213], [6.975, 7.094, 12.75], [4.439, 5.092, 5.46], [3.863, 0.549, 13.194], [5.606, 5.513, 7.661], [3.216, 8.306, 8.029], [11.357, 4.958, 6.937], [12.534, 2.964, 7.915], [2.344, 6.369, 5.777], [7.446, 10.392, 8.213], [1.436, 5.636, 7.975], [6.428, 10.205, 2.307], [5.758, 4.985, 13.429], [3.476, 5.763, 12.866], [6.328, 6.507, 10.431], [3.208, 11.063, 0.683], [3.935, 6.923, 10.742], [9.002, 7.966, 4.681], [0.911, 5.159, 4.196], [2.454, 3.843, 11.757], [2.53, 9.84, 6.252], [4.311, 3.103, 10.307], [3.673, 5.124, 9.089], [6.407, 4.123, 11.213], [2.291, 2.367, 13.704]], "Ga": [[10.849, 13.016, 0.321], [1.518, 8.251, 2.085], [11.139, 3.803, 0.041], [11.002, 1.657, 3.094], [10.269, 10.821, 10.626], [0.815, 11.357, 9.526], [7.966, 0.335, 11.534], [13.148, 6.723, 13.05], [13.504, 12.405, 6.518], [8.125, 1.748, 1.646], [4.115, 10.2, 9.352], [11.298, 5.286, 10.603], [12.925, 10.066, 13.243], [12.966, 6.894, 4.648], [2.743, 13.447, 6.896], [11.45, 8.554, 2.323], [4.685, 1.356, 4.254], [7.986, 2.045, 5.415], [6.57, 0.795, 7.963]], "Se": [[13.279, 1.423, 2.438], [13.463, 9.06, 3.582], [6.868, 1.434, 13.428], [6.033, 13.668, 10.098], [12.739, 3.19, 10.336], [9.331, 1.882, 10.311], [1.539, 0.406, 12.571], [1.097, 3.315, 7.376], [7.842, 13.305, 5.999], [4.397, 1.466, 6.754], [7.531, 2.909, 7.55], [2.632, 11.086, 10.939], [2.765, 2.575, 3.483], [2.242, 6.005, 2.394], [10.119, 9.003, 6.602], [10.753, 6.54, 3.598], [7.776, 6.019, 5.577], [9.211, 11.985, 8.858], [0.342, 10.152, 7.402], [1.479, 12.985, 4.828], [10.404, 2.222, 5.341], [12.784, 6.9, 7.07], [9.171, 12.045, 12.54], [6.299, 10.031, 10.293], [11.386, 12.365, 5.478], [12.627, 11.32, 11.094], [0.785, 13.62, 8.436], [9.745, 5.039, 12.357], [13.221, 4.765, 0.669], [11.273, 8.264, 13.645], [9.787, 3.521, 2.043], [1.13, 8.525, 13.403], [9.525, 13.563, 2.349], [7.802, 7.069, 1.984], [11.852, 1.422, 13.146], [3.212, 9.806, 2.738], [9.866, 10.201, 2.908], [9.833, 8.515, 10.452], [4.112, 11.493, 7.12], [13.173, 6.724, 10.692], [12.765, 11.824, 1.092], [9.858, 5.275, 8.714], [5.033, 13.0, 3.184], [6.678, 2.709, 3.532]]}}, "structure_relaxed_by_dft": {"cubic_cell_side_angstrom": 13.791, "positions_angstrom": {"As": [[5.498, 7.996, 7.368], [5.094, 8.518, 13.337], [5.69, 10.915, 0.046], [5.686, 7.206, 4.983], [8.691, 8.307, 8.423], [3.217, 13.375, 1.669], [10.197, 0.111, 6.954], [5.454, 7.944, 2.0], [11.574, 1.128, 10.854], [0.788, 1.646, 4.531], [8.461, 9.305, 1.161], [7.036, 7.063, 12.779], [4.443, 5.121, 5.48], [3.897, 0.633, 13.268], [5.612, 5.531, 7.694], [3.198, 8.365, 8.17], [11.431, 5.011, 6.993], [12.608, 2.988, 7.965], [2.33, 6.39, 5.798], [7.489, 10.438, 8.287], [1.475, 5.663, 8.021], [6.453, 10.201, 2.284], [5.755, 4.997, 13.518], [3.501, 5.833, 12.93], [6.382, 6.414, 10.454], [3.274, 11.135, 0.647], [4.016, 6.928, 10.774], [8.998, 8.048, 4.664], [0.853, 5.194, 4.228], [2.457, 3.899, 11.872], [2.525, 9.869, 6.335], [4.273, 3.082, 10.43], [3.68, 5.093, 9.144], [6.407, 4.078, 11.311], [2.334, 2.454, 0.068]], "Ga": [[10.92, 13.103, 0.312], [1.541, 8.324, 2.106], [11.213, 3.85, 0.063], [11.063, 1.665, 3.127], [10.357, 10.904, 10.659], [0.803, 11.453, 9.586], [8.059, 0.335, 11.597], [13.217, 6.787, 13.142], [13.605, 12.497, 6.535], [8.196, 1.728, 1.648], [4.124, 10.277, 9.448], [11.367, 5.327, 10.678], [13.014, 10.142, 13.33], [13.007, 6.966, 4.695], [2.792, 13.488, 6.932], [11.538, 8.621, 2.316], [4.732, 1.323, 4.299], [8.023, 2.082, 5.466], [6.64, 0.815, 8.035]], "Se": [[13.352, 1.422, 2.486], [13.55, 9.119, 3.608], [6.933, 1.387, 13.505], [6.118, 13.744, 10.163], [12.824, 3.212, 10.385], [9.424, 1.881, 10.363], [1.532, 0.482, 12.764], [1.067, 3.36, 7.345], [7.918, 13.434, 6.078], [4.44, 1.441, 6.808], [7.531, 2.959, 7.604], [2.643, 11.257, 10.988], [2.787, 2.543, 3.556], [2.22, 6.061, 2.459], [10.039, 9.16, 6.55], [10.815, 6.62, 3.6], [7.77, 6.126, 5.615], [9.276, 12.024, 8.865], [0.329, 10.24, 7.465], [1.538, 13.002, 4.85], [10.457, 2.231, 5.402], [12.797, 6.992, 7.127], [9.252, 12.119, 12.598], [6.321, 10.089, 10.371], [11.474, 12.496, 5.501], [12.711, 11.431, 11.177], [0.789, 13.704, 8.45], [9.82, 5.079, 12.444], [13.291, 4.831, 0.694], [11.351, 8.346, 13.699], [9.843, 3.53, 2.053], [1.136, 8.591, 13.492], [9.604, 13.641, 2.362], [7.842, 7.087, 1.97], [11.937, 1.452, 13.263], [3.246, 9.9, 2.714], [9.912, 10.24, 2.869], [9.959, 8.58, 10.438], [4.148, 11.513, 7.161], [13.269, 6.732, 10.778], [12.842, 11.911, 1.086], [9.934, 5.258, 8.771], [5.093, 13.076, 3.188], [6.732, 2.704, 3.554]]}}, "run_times": ["melt and quench on a learned NEP in LAMMPS, and an anneal on PET-MAD-S 1.6, 6 runs (98 to 102 atoms): 1,170 to 1,268 s each on 4 vCPUs (AMD EPYC).", "r²SCAN+rVV10 relaxation in VASP, 6 runs (98 to 102 atoms): 282 to 856 s each on 16 vCPUs (AMD EPYC, Intel Xeon).", "r²SCAN response to a field in VASP, 3 runs (98 to 102 atoms): 934 to 2,767 s each on 16 vCPUs (AMD EPYC, Intel Xeon).", "r²SCAN+rVV10 force constants in VASP, 2 runs (98 to 102 atoms): 391 to 683 s each on 16 vCPUs (AMD EPYC, Intel Xeon).", "r²SCAN+rVV10 elastic constants in VASP, 6 runs (98 to 102 atoms): 539 to 899 s each on 16 vCPUs (Intel Xeon).", "HSE06 levels in VASP, 4 runs (98 to 102 atoms): 136 to 1,014 s each on 16 vCPUs (AMD EPYC, Intel Xeon).", "r²SCAN optical spectrum in VASP, 4 runs (98 to 102 atoms): 361 to 623 s each on 16 vCPUs (AMD EPYC, Intel Xeon).", "r²SCAN response to a field in VASP, with no result: 90 s on 16 vCPUs (Intel Xeon)."]}